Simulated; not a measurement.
{"formula": "Mn2Au8In", "space_group": "C2/m", "property": "Mössbauer parameters", "of": {"nucleus": "197Au"}, "method": {"name": "r²SCAN", "program": "dft", "known_error": "Those of linear gold(I) were 11 to 38% too small, and those of square-planar gold(III) up to 1.9 mm/s off, most of all where the measured one is near zero. These runs use the DFT code's usual PAW data, as the ground state did."}, "notes": ["The hyperfine field rests on the calculated magnetic order, leaves out its orbital and dipolar parts, which can be as large, and isn't given as a value. It has hardly been tested at this nucleus, and may be several times off.", "Spin–orbit coupling is left out, which can move the gradients at and beside Au and In. In our tests it moved some heavy elements' by next to nothing, and Bi's in Bi₂Se₃ by over half.", "The gradients are those of the magnetic state, whose order, uneven filling of the orbitals or slight distortion can give a site a gradient or an asymmetry that the structure's symmetry forbids.", "Where the asymmetry is near 1, the signs and Vzz's axis say little.", "The remaining notes are on the crystal's structure and ground state.", "r²SCAN can give a metal moments that are too large, or that the real one lacks, and can choose the wrong order."], "caution": "Some of these results are doubtful; see the notes after them.", "structure": {"cell": {"a": 14.782, "b": 4.14, "c": 6.552, "beta": 106.66}, "sites": [["Mn", "4i", 0.276, 0, 0.3557], ["Au", "4i", 0.1013, 0, 0.4562], ["Au", "4i", 0.182, 0, 0.9116], ["Au", "4i", 0.3554, 0, 0.8011], ["Au", "4i", 0.4537, 0, 0.277], ["In", "2a", 0, 0, 0]], "relaxed_in": "r²SCAN", "starting_structure": "a calculated one from the Alexandria database"}, "values": {"sites": {"Au1": {"isomer_shift_mm_per_s": null, "quadrupole_splitting_mm_per_s": 0.88, "Vzz_1e21_V_per_m2": 8.23, "asymmetry": 0.11, "Vzz_axis": "at 50° to its shortest bond (to Mn)", "contact_hyperfine_field_T": null}, "Au2": {"isomer_shift_mm_per_s": null, "quadrupole_splitting_mm_per_s": 0.16, "Vzz_1e21_V_per_m2": 1.49, "asymmetry": 0.33, "Vzz_axis": "at 62° to its shortest bond (to Mn)", "contact_hyperfine_field_T": null}, "Au3": {"isomer_shift_mm_per_s": null, "quadrupole_splitting_mm_per_s": -1.11, "Vzz_1e21_V_per_m2": -9.35, "asymmetry": 0.86, "Vzz_axis": "at 56° to its shortest bond (to Mn)", "contact_hyperfine_field_T": null}, "Au4": {"isomer_shift_mm_per_s": null, "quadrupole_splitting_mm_per_s": -0.48, "Vzz_1e21_V_per_m2": -4.34, "asymmetry": 0.48, "Vzz_axis": "at 61° to its shortest bond (to Mn)", "contact_hyperfine_field_T": null}}}, "ground_state": {"method": "r²SCAN", "program": "dft", "energy_above_hull_meV_per_atom": 25, "magnetic_order": "antiferromagnetic"}, "notes_on_the_results": {"notes": ["The parameters are for atoms at rest. Velocities are for the γ ray of 77.3 keV. The splitting has the sign of eQVzz, for the ground level's tabulated quadrupole moment Q of +547 mb (Stone, IAEA, INDC(NDS)-0833, 2021). A site's number counts its element's sites in the structure's order.", "At Au1 the isomer shift comes out as +1.32 mm/s.", "At Au1 the calculation gives a contact hyperfine field of size 43.1 T.", "At Au2 the isomer shift comes out as +0.68 mm/s.", "At Au2, a coarser mesh of k-points changes the quadrupole splitting by 0.02 mm/s.", "At Au2 the calculation gives a contact hyperfine field of size 75.4 T.", "At Au3 the isomer shift comes out as +1.38 mm/s.", "At Au3 the calculation gives a contact hyperfine field of size 5.9 T.", "At Au4 the isomer shift comes out as +0.49 mm/s.", "At Au4 the calculation gives a contact hyperfine field of size 42.0 T.", "By Löwdin's projections in the DFT code, Au1's d orbitals hold 9.73 electrons, and dxy + dx²−y² − (dxz + dyz)/2 − dz² is −0.01, with z along the axis of Vzz; Au3's d orbitals hold 9.72 electrons, and dxy + dx²−y² − (dxz + dyz)/2 − dz² is −0.02, with z along the axis of Vzz; Au4's d orbitals hold 9.74 electrons, and dxy + dx²−y² − (dxz + dyz)/2 − dz² is −0.02, with z along the axis of Vzz. These counts move charge from anions to cations, so they compare only between sites with like neighbours, and to about 0.03 electron. A positive imbalance makes Vzz more positive, but uneven p orbitals, which aren't counted, often outweigh it.", "The isomer shift is against a source in Pt, from the density at the nucleus by a straight line that is fitted to the measured shifts of 12 sites. It misses those by nearly a fifth of their range, so the shift isn't given as a value.", "The remaining notes are on the crystal's structure and ground state.", "Against the structure on which the magnetic orders were first compared, the lowest one's relaxation strains the crystal by up to 1.7% and shifts atoms by up to 0.05 Å."]}, "run_times": {"this_property": ["r²SCAN single point with electric field gradients (22 atoms, 540 k-points, spin-polarised): 1.9 min on 16 vCPUs (Intel Xeon).", "r²SCAN single point with electric field gradients on a coarser k-mesh as a check (22 atoms, 225 k-points, spin-polarised): 2.7 min on 16 vCPUs (Intel Xeon).", "r²SCAN single point (22 atoms, 225 k-points, spin-polarised): 90 s on 16 vCPUs (AMD EPYC).", "Together these used 98 vCPU-minutes."]}}